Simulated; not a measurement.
{"formula": "Li4ScUO6", "space_group": "C2", "property": "relaxed structure and formation energy", "method": {"name": "r²SCAN+U (U = 1 eV on uranium)", "program": "dft", "known_error": "On oxides and halides of Ce and uranium in our tests, it missed measured formation enthalpies by 0.04 eV per atom on average."}, "notes": ["A learned potential took the relaxation's first steps, and DFT finished it. No distortion of lower symmetry was looked for, except any that an order of spins or orbitals brings, so the crystal may be unstable against one.", "The values with spin–orbit coupling rest on a further run, with no atom moved and the spins started along c. All the others leave it out.", "The hull is built from a list of measured and predicted phases of these elements, in the same method. Most of those were relaxed by a learned potential and then loosely by DFT, which in a few left the potential's cell as it was.", "The energies of the metals with a U, and of O₂, F₂ and Cl₂, each have a shift that is fitted to measured formation enthalpies.", "A label such as Li1 counts that element's sites, in the structure's order.", "Our list of phases has no other structure of this formula, so none was compared.", "The moments on uranium are the spins alone, without the orbital moment, which opposes the spin and is usually as large or larger. The real moments on uranium, and their order, may be quite different, or they may vanish.", "Uranium has no stable isotope, so this crystal is radioactive.", "The formation energy isn't corrected for spin–orbit coupling.", "In our tests on UO₂, CeO₂ and CeF₃, the gap in r²SCAN+U was about 1 to 3 eV too narrow (against the measured gaps in Chen and Kaltsoyannis, J. Phys. Chem. C 126, 11426, 2022; Lukens et al., Chemical Science, 2023; and Itoh et al., Journal of Luminescence, 2009).", "With spin–orbit coupling a gap in r²SCAN+U is usually too narrow, so it needn't be nearer the real one than the gap without.", "r²SCAN+U can choose the wrong magnetic order, or give one to a crystal that really has none."], "caution": "Some of these results are doubtful; see the notes after them.", "structure": {"cell": {"a": 5.436, "b": 9.568, "c": 5.194, "beta": 108.74}, "sites": [["Li", "2a", 0, 0, 0], ["Li", "2a", 0, 0.2987, 0], ["Li", "2a", 0, 0.6887, 0], ["Li", "2b", 0, 0.1589, 0.5], ["Sc", "2b", 0, 0.8272, 0.5], ["U", "2b", 0, 0.4944, 0.5], ["O", "4c", 0.2274, 0.6642, 0.7406], ["O", "4c", 0.2475, 0.8339, 0.2617], ["O", "4c", 0.2408, 0.9856, 0.7281]], "relaxed_in": "r²SCAN+U (U = 1 eV on uranium)", "before_relaxation": {"source": "a calculated one from the Open Quantum Materials Database", "space_group": "C2", "cell": {"a": 5.429, "b": 9.415, "c": 5.217, "beta": 109.92}, "sites": [["Li", "2a", 0, 0, 0], ["Li", "2a", 0, 0.3015, 0], ["Li", "2a", 0, 0.6755, 0], ["Li", "2b", 0, 0.1574, 0.5], ["Sc", "2b", 0, 0.8253, 0.5], ["U", "2b", 0, 0.4908, 0.5], ["O", "4c", 0.2367, 0.6612, 0.7441], ["O", "4c", 0.2434, 0.8269, 0.2611], ["O", "4c", 0.2449, 0.9838, 0.7378]]}}, "values": {"formation_energy_eV_per_atom": -2.937, "energy_above_hull_meV_per_atom": 48, "band_gap_eV": 2.68, "gap_is_direct": false, "least_direct_gap_eV": 2.72, "density_g_per_cm3": 5.28, "volume_Å3_per_atom": 10.66, "magnetic_order": "ferromagnetic", "kind_of_order_is_decided_in_this_method": false, "net_moment_μB_per_formula_unit": 1.0, "band_gap_with_spin_orbit_eV": 2.4, "dimensions_of_bonding": 3, "is_polar": true, "nearest_neighbours_Å": {"Li–O": 2.09, "Sc–O": 2.1, "U–O": 2.11}, "neighbours": {"Li1, Li2 and Li4": "6 O at 2.09 to 2.43 Å [LiO₆ octahedron, uneven bonds, angles 83 to 104°]", "Li3": "6 O (2 at 2.10, 2 at 2.11 and 2 at 2.54 Å) [LiO₆ octahedron, uneven bonds, angles 80 to 97°]", "Sc": "6 O (4 at 2.10 and 2 at 2.13 Å) [ScO₆ octahedron, angles 85 to 93°]", "U": "6 O (2 at 2.11, 2 at 2.16 and 2 at 2.18 Å) [UO₆ octahedron, angles 83 to 94°]", "O1": "4 Li at 2.09 to 2.28 Å, 1 Sc at 2.13 Å and 1 U at 2.18 Å", "O2": "4 Li at 2.10 to 2.26 Å, 1 Sc at 2.10 Å and 1 U at 2.16 Å", "O3": "1 Sc at 2.10 Å, 1 U at 2.11 Å and 4 Li at 2.21 to 2.54 Å"}, "shortest_distances_of_other_pairs_Å": {"Li–Li": 2.86, "Li–Sc": 2.92, "Li–U": 3.1, "Sc–U": 3.15}, "lowest_mixture_of_other_formulas": [{"formula": "Li3UO4", "space_group": "I4/mmm", "share_of_atoms": 0.667, "formation_energy_eV_per_atom": -2.817, "structure_is_from": "the Materials Project"}, {"formula": "LiScO2", "space_group": "I4_1/amd", "share_of_atoms": 0.333, "formation_energy_eV_per_atom": -3.321, "structure_is_from": "the Materials Project"}], "energy_above_that_mixture_meV_per_atom": 48}, "notes_on_the_results": {"notes": ["The lowest orders that were compared lie within 1 meV per magnetic atom of each other, so in this method the crystal would order only below about 10 K, if at all, unless other pairs of spins couple more strongly.", "Through their 6 O, Li1 to Li3 each share edges with 8 Li, 2 Sc and 2 U, and corners with 2 Li (Li–O–Li 173 to 177°), 2 Sc and 2 U. Through its 6 O, Li4 shares edges with 6 Li, 3 Sc and 3 U, and corners with 6 Li (Li–O–Li 173 to 177°). Through its 6 O, Sc shares edges with 9 Li and 3 U, and corners with 6 Li. Through its 6 O, U shares edges with 9 Li and 3 Sc, and corners with 6 Li.", "The formation energy is relative to bcc Li, hcp Sc (ferromagnetic in r²SCAN, unlike the real metal; the moments lower that metal by about 40 meV per Sc atom), uranium's fitted energy and O₂'s fitted energy.", "The magnetic order is undecided, since the lowest states are too close to rank with confidence.", "Occupations of the f shells' natural orbitals, out of 1 for each spin, with U = 1 eV on uranium: U, majority 0.99, 0.26, 0.22, 0.21, 0.09, 0.08, 0.07 and minority 0.20, 0.17, 0.16, 0.09, 0.08, 0.07, 0.01. These 5f orbitals are found without spin–orbit coupling, which would mix them, so the real states are combinations of them.", "The electrons with a U may settle in several states, and this is the lowest that a search found in this cell.", "The band gap is indirect, from the zone-boundary point k = (0, 1, 0) to a point near k = (0, 0.33, 0). Both edges of the gap belong to the majority spin. The least direct gap within one spin lies at a point near k = (0.11, 0.5, −0.01). Here k is in the reciprocal axes of the conventional cell."]}, "run_times": {"relaxation_and_ground_state": ["The learned potential PET-OMat, first guess at the structure, which DFT may not use (12 atoms): 12 s on 4 vCPUs (AMD EPYC).", "r²SCAN+U single point, 11 runs: from 16 s (12 atoms, 80 k-points, light settings) to 61 s (12 atoms, 80 k-points, spin-polarised) on 4 vCPUs (Intel Xeon), summing to 7.3 min.", "r²SCAN+U single point, 4 runs (spin-polarised): from 20 s (24 atoms, 40 k-points, light settings) to 1.7 min (24 atoms, 144 k-points) on 16 vCPUs (Intel Xeon), summing to 3.4 min.", "r²SCAN+U search for the lowest filling of the orbitals, 2 runs (12 atoms, 3×3×3 k-mesh, spin-polarised, light settings): 18 s to 1.8 min each on 4 vCPUs (Intel Xeon).", "r²SCAN+U relaxation (12 atoms, 80 k-points, spin-polarised, 11 steps): 2.2 min on 16 vCPUs (Intel Xeon).", "r²SCAN+U single point with band energies, 2 runs (12 atoms, 288 k-points, spin-polarised): 17 s (bands at 147 k-points) and 21 s (bands at 62 k-points) on 16 vCPUs (AMD EPYC).", "r²SCAN+U single point with band energies (12 atoms, 48 k-points, bands at 18 k-points, spin-polarised): 45 s on 4 vCPUs (Intel Xeon).", "r²SCAN+U+SOC single point with band energies, 2 runs (12 atoms, 48 k-points): 38 s (bands at 18 k-points) and 5.2 min (with a search for the band edges over many further k-points) on 16 vCPUs (Intel Xeon).", "Together these used 3.9 vCPU-hours."]}}